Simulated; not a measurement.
{"formula": "Ba2ZrS4", "space_group": "I4/mmm", "property": "barrier to an atom's migration", "of": {"atom": "S", "mechanism": "interstitial", "path": "the easiest that leads in all three directions"}, "method": {"name": "r²SCAN+rVV10 in a supercell, on paths from nudged elastic bands in the learned potential PET-MAD", "program": "The DFT code, with UPET 0.3.1 and ASE 3.30 for the paths", "known_error": "For insulators' own interstitials we have compared only four barriers with measurements, and plain r²SCAN was 0.2 to 0.4 eV too low for F in three fluorites, and 0.06 for Ag in AgBr."}, "notes": ["The barrier is the least energy, above the lowest form of one isolated interstitial, at which the hops that were found join into one network in three directions. The energy to make the interstitial, its binding to other defects, and zero-point motion are left out.", "The supercell has 63 atoms and repeats every 13.1 Å, with the crystal's lattice held. The supercell is neutral, but its interstitial may pass charge to the crystal's bands, and a real one may be charged.", "The potential's own figures, the hops' lengths, the neighbours at the saddle and the size corrections come from structures that the learned potential PET-MAD relaxed and DFT didn't. The potential was trained on r²SCAN.", "Each energy has its own size correction, for the strain between the defect and its periodic copies, which the potential finds in a cell of 252 atoms.", "The limiting hop is that of DFT's path, and needn't be the one that sets the potential's own barrier.", "For such a defect a potential can be much farther from DFT than for a simple ion in a salt.", "An element's sites are numbered in the order in which the structure lists them.", "The search follows a limited number of forms and hops, and can miss a lower path.", "Fixed settings of the search for hops, unless a run says otherwise: BFGS relaxes the defect's forms to 0.015 eV/Å or for 150 steps, whichever comes first. Each hop is first relaxed halfway along, in up to 5 of the roomiest ways past the atoms in between. Only hops that may bear on a barrier, and a few more, get a band, by one of those ways. Another way gets one only if its middle lies below that band's top, so a lower way can be missed. A band starts with 5 to 9 images between its ends, and has springs of 1 eV/Å² and the improved tangent. FIRE moves it to 0.3 eV/Å or for 25 steps, and then, with its top image climbing and looser limits for the others, to 0.04 eV/Å or for 80 steps. A band that passes a resting place is split there. A top image that hasn't settled is then moved on its own, by BFGS. A hop is given up if its ends relax to other places, if over 0.12 eV/Å is left on its top image, or if an atom jumps over 2.2 Å between images. In a larger cell BFGS relaxes each form and saddle to 0.01 eV/Å or for 110 steps, with a saddle kept from moving along its unstable mode, or along its band if none is found. It counts as lost there if its fastest atom's distance to one of its 4 nearest neighbours changes by over 0.3 Å. Any band still running 120 minutes into the search is stopped, and so is any relaxation at 180 minutes.", "Fixed settings of the denser bands in PET-MAD: up to 12 hops that still have no saddle, and may decide the easiest path or the barrier that was asked for, get such bands from two starts, and keep the lower. Those have 7 to 35 images between their ends, whatever number the run has set, and springs of 5 eV/Å². FIRE moves them whole for up to 250 steps, and only then do their top images climb, by BFGS. They are given up 220 minutes into the search, and in this potential the search's other two limits on time are 180 minutes longer than usual.", "Fixed settings of DFT's correction of a hop: it takes up to 10 quasi-Newton steps, which start from the potential's force constants and move no atom over 0.2 Å. They end once the next is predicted to change the energy by under 0.02 eV, or 0.06 after the last that is allowed, and that change is added. A saddle whose first forces reach 0.15 eV/Å (rms) is also tested by a step off it, if any step is left."], "caution": "The crystal's structure or ground state is in some doubt; see the notes after the results.", "values": {"barrier_in_all_three_directions_eV": 0.78, "hops_calculated_in_DFT": [{"between": "form A and form B", "atoms_move_in_step": false, "atoms_move_by_Å": [3.52, 3.02, 1.04], "saddle_above_the_lowest_form_eV": 0.78}, {"between": "form A and form A", "atoms_move_in_step": false, "atoms_move_by_Å": [3.78, 3.02, 1.04, 1.04], "saddle_above_the_lowest_form_eV": 0.82}, {"between": "form A and form B", "atoms_move_by_Å": [4.45, 3.02, 1.04], "saddle_above_the_lowest_form_eV": 0.83}, {"between": "form A and form A", "atoms_move_by_Å": [3.03, 3.02, 1.04, 1.04], "saddle_above_the_lowest_form_eV": 0.84}, {"between": "form B and form B", "atoms_move_in_step": false, "atoms_move_by_Å": [3.52, 3.52], "saddle_above_the_lowest_form_eV": 0.84}], "energy_above_the_lowest_form_eV": {"form A": 0.0, "form B": 0.05}, "neighbours_of_the_atom_that_moves_farthest": {"at_the_limiting_saddle": "1 Zr at 2.44 Å, 2 Ba at 3.10 Å, 1 S at 2.19 Å and 1 more S at 2.67 Å", "nearest_other_atom_there": "S at 3.47 Å", "nearest_Zr_there_had_they_not_moved": "2.56 Å", "nearest_Zr_when_it_is_on_its_lattice_site": "2 at 2.48 Å"}, "size_correction_in_the_barrier_eV": -0.04, "by_the_learned_potential_alone": {"barrier_in_all_three_directions_eV": 0.76, "energies_along_the_limiting_hop_without_size_correction_eV": [0.0, 0.0, 0.03, 0.11, 0.28, 0.64, 0.83, 0.83, 0.83, 0.81, 0.75, 0.73, 0.72, 0.72, 0.72, 0.73, 0.73, 0.74, 0.75, 0.78, 0.83, 0.84, 0.84, 0.85, 0.68, 0.3, 0.12, 0.04, 0.01, 0.0, 0.01, 0.03, 0.1, 0.13, 0.11, 0.08, 0.07], "limiting_hop_bows_by_Å": 0.6}}, "structure": {"cell": {"a": 4.959, "c": 15.761}, "sites": [["Ba", "4e", 0, 0, 0.3582], ["Zr", "2a", 0, 0, 0], ["S", "4c", 0, 0.5, 0], ["S", "4e", 0, 0, 0.1636]], "relaxed_in": "r²SCAN+rVV10", "starting_structure": "a calculated one from the Materials Project"}, "ground_state": {"method": "r²SCAN+rVV10", "program": "dft", "energy_above_hull_meV_per_atom": 0, "magnetic_order": "none"}, "notes_on_the_results": {"notes": ["As the potential relaxes it, without DFT, the interstitial can rest in several forms. Form A is a pair of S atoms 2.07 Å apart, in place of one on a site of S2. Form B, which is 0.01 eV lower, is at (0.20, 0.50, 0.29), with 3 Ba at 2.95 to 3.08 Å and 1 S at 2.11 Å.", "For the lowest interstitial, the limiting saddle, the other form and 2 of the other saddles, DFT's energy is that of a structure which the potential relaxed and DFT didn't, since DFT's forces on it were already small. The path also needs 2 other kinds of hop, with lower saddles, which this calculation left to the potential.", "In the potential, and before any correction for the cell's size, the limiting hop has a resting place on the way, 0.84 eV below the saddle.", "The interstitial and the saddle were both started with a spin, and ended with none.", "On the potential's interstitial and saddle, r²SCAN+rVV10 found forces of 0.04 eV/Å (rms), for which the change from relaxing, under 0.02 eV, was only estimated.", "Of 40 candidate hops, the potential has a finished band for 22. The search dropped 9 of the 40 beforehand, for lying over about 5 eV halfway or for sliding to another resting place. With no correction for the cell's size, it has the limiting hop's top at 0.85 eV. The lowest hops that this calculation left to the potential are one from form A to form B, in which 2 atoms move together, by 1.04 and 0.85 Å, with its top at 0.14 eV; one from form A to form B, in which 2 atoms move together, by 1.94 and 1.04 Å, at 0.34 eV; one from form B to form B, of 2.10 Å along ⟨110⟩, at 0.34 eV. Those with no finished band include one from form A to form B, in which 3 atoms move, by 5.33, 1.69 and 1.04 Å, whose roughly relaxed middle lies at 1.62 eV.", "The easiest path, which crosses the crystal in the ab plane, takes 0.46 eV, by a calculation that rests partly on structures which only the potential relaxed.", "In the supercell the potential has 0.56 eV for the saddle that limits its own easiest path, and on the same structures, with no atom moved, a second potential, PET-OMat, has 0.57 eV.", "The remaining notes are on the crystal's structure and ground state.", "At its size, the gap in r²SCAN+rVV10 is typically 20 to 40% too narrow, by our tests, and can be under half the real one."]}, "run_times": {"this_property": ["The learned potential PET-MAD, relaxations and nudged elastic bands for an interstitial's hops, then single points of the smaller cell in PET-OMat (64 atoms, at least 22 paths, minima and saddles relaxed again with 253 atoms): 4.2 h on 16 vCPUs (AMD EPYC).", "The learned potential PET-MAD, finite-difference Hessian to precondition DFT's steps, 7 runs (64 atoms): 30 to 59 s each on 4 vCPUs, summing to 4.7 min.", "r²SCAN+rVV10 single point, 9 runs (64 atoms, 4 k-points, spin-polarised): 23 to 38 s each on 16 vCPUs, summing to 4.5 min.", "Together these used 69 vCPU-hours."]}}